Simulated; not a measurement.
{"formula": "ZrAuSb2", "space_group": "Amm2", "property": "plasma frequency and Fermi velocity", "method": {"name": "r²SCAN", "program": "The DFT code and BoltzTraP2 26.3.1", "known_error": "In our tests on 28 metals, its plasma frequencies missed the measured ones by 13% in the median and were mostly too high, most of all in the magnets Fe and FeSn, at 1.7 and 2.6 times the measured."}, "notes": ["BoltzTraP2 interpolated the bands from 557 irreducible k-points. The sums over the Fermi surface are at 300 K, without spin–orbit coupling. The plasma frequency is Drude's, unscreened. All electrons are taken to have one mean free path λ, which isn't calculated. Correlations that make electrons heavier are left out."], "values": {"plasma_frequency_eV": 5.63, "rms_fermi_velocity_1e5_m_per_s": 6.82, "resistivity_times_mean_free_path_1e-16_ohm_m2": 11.6, "lowest_plasma_frequency_eV": 5.25, "highest_plasma_frequency_eV": 6.11, "resistivity_times_mean_free_path_along_best_axis_1e-16_ohm_m2": 9.33, "resistivity_times_mean_free_path_along_worst_axis_1e-16_ohm_m2": 13.5}, "structure": {"cell": {"a": 4.25, "b": 3.907, "c": 11.104}, "sites": [["Zr", "2a", 0, 0, 0], ["Au", "2b", 0.5, 0, 0.1804], ["Sb", "2a", 0, 0, 0.7161], ["Sb", "2b", 0.5, 0, 0.4307]], "relaxed_in": "r²SCAN", "starting_structure": "a calculated one from the Alexandria database"}, "ground_state": {"method": "r²SCAN", "program": "dft", "energy_above_hull_meV_per_atom": 53, "magnetic_order": "none"}, "notes_on_the_results": {"notes": ["The plasma frequency is 6.11 eV along a, 5.48 along b and 5.25 along c, with a root mean square of 5.63. On their own k-mesh, these sums have 0.60 states per eV and atom at the Fermi level.", "The resistivity times λ is 9.33 × 10⁻¹⁶ Ω m² along a, 12.8 along b and 13.5 along c, with a harmonic mean of 11.6.", "The remaining notes are on the crystal's structure and ground state.", "The crystal's relaxation began in space group Cm with 4 atoms in the primitive cell, and ended within 0.03 Å of the higher symmetry of space group Amm2."]}, "run_times": {"this_property": ["r²SCAN single point with band energies, 2 runs (4 atoms, 480 k-points): 25 s (bands at 238 k-points) and 37 s (bands at 320 k-points) on 4 vCPUs (Intel Xeon).", "r²SCAN single point with band energies (4 atoms, 480 k-points, bands at 557 k-points): 10 s on 16 vCPUs (AMD EPYC).", "BoltzTraP2, band interpolation and Boltzmann transport, 2 runs (4 atoms, 3 bands): 11 s (238 irreducible k-points) and 11 s (557 irreducible k-points) on 4 vCPUs (AMD EPYC).", "Together these used 8.3 vCPU-minutes."]}}